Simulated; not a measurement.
{"formula": "BiPdSbO6", "space_group": "P312", "property": "refractive index and optical absorption", "method": {"name": "r²SCAN by independent particles, moved to HSE06's gap, without excitons, local fields, phonons or spin–orbit coupling", "program": "dft", "known_error": "In our tests on 54 crystals with direct gaps over 1.2 eV, it missed the refractive index measured below the gap by 3% on average, while Abbe numbers were about a quarter too high, and absorption near the edge was often only half the measured."}, "notes": ["If p, d or f levels of Bi and Sb form a band edge, spin–orbit coupling mixes them, which can brighten a weak or forbidden transition, though not one that parity forbids.", "The onsets share the error of HSE06's gap. We have no test on such crystals, and in our tests on nine compounds of Pd, Pt or Ir without moments, none an oxide, fluoride or chloride, HSE06 missed the measured gap by 0.3 eV on average, either way.", "Coordinates of k are in the reciprocal axes of the conventional cell.", "The remaining notes are on the crystal's structure and ground state.", "In our tests on compounds of Rh, Ir, Pd, Pt or Au with oxygen or a halogen, the gap in r²SCAN was typically 30 to 50% narrower than HSE06's, which may itself be too wide.", "With spin–orbit coupling a gap in r²SCAN is usually too narrow, so it needn't be nearer the real one than the gap without."], "caution": "Some of these results are doubtful; see the notes after them.", "values": {"refractive_index_at_long_wavelengths": 2.51, "electronic_permittivity": 6.32, "refractive_index_at_589_nm": 2.79, "refractive_index_at_589_nm_by_polarisation": {"across c": 2.81, "along c": 2.75}, "birefringence_at_long_wavelengths": 0.082, "birefringence_at_589_nm": 0.055, "abbe_number": null, "onset_of_direct_absorption_at_1_per_μm_eV": 2.59, "onset_above_band_gap_eV": 0.68, "onset_of_direct_absorption_at_10_per_μm_eV": 2.72, "direct_absorption_at_589_nm_per_μm": 0, "efficiency_of_an_ideal_solar_cell_0.5_μm_thick_by_direct_absorption_percent": 7.5}, "structure": {"cell": {"a": 5.238, "c": 4.995}, "sites": [["Bi", "1a", 0, 0, 0], ["Pd", "1d", "1/3", "2/3", 0.5], ["Sb", "1f", "2/3", "1/3", 0.5], ["O", "6l", -0.001, 0.364, 0.2809]], "relaxed_in": "r²SCAN", "starting_structure": "a calculated one, made by putting other elements into a structure from the Materials Project or the Crystallography Open Database and relaxing it with the learned potential PET-OMat"}, "ground_state": {"method": "r²SCAN", "program": "dft", "energy_above_hull_meV_per_atom": 0, "magnetic_order": "none"}, "notes_on_the_results": {"notes": ["Every transition is moved up by 0.83 eV, which makes the least direct gap 2.59 eV, as in HSE06. The band gap in HSE06 is 1.91 eV, and without phonons nothing is absorbed between the two.", "The transition across r²SCAN's least direct gap, at a point near k = (0.37, 0.25, 0.33), is weak: its Kane energy 2|p|²/m is 0.32 eV, as a mean over polarisations (0.42 across c and 0.12 along c). The first transition at that point whose mean Kane energy is 1 eV or more lies 1.82 eV higher.", "Up to 10 eV, the mean ε₂, smoothed, has peaks of 5.6 at 3.4 eV, 8.6 at 5.6 eV and 4.0 at 8.1 eV.", "The mean index rises by 0.4978 from 656 to 486 nm, for an Abbe number of 3.6, which doesn't count, since the crystal absorbs at or near those wavelengths.", "Sunlight (AM1.5G) offers 16.8 mA/cm² above the band gap of 1.91 eV, of which a film 500 nm thick on a mirror, with no reflection at its front, absorbs 5.2 by direct transitions. With only the radiative loss of a perfect absorber with that gap, a film's efficiency would be 7.5%. With so indirect a gap a real film also absorbs with a phonon's help, as silicon does, and could be far more efficient.", "Spin–orbit coupling, which is left out, narrows the least direct gap by 0.30 eV, and may move the onsets by as much."]}, "run_times": {"this_property": ["HSE06 single point with band energies (9 atoms, 150 k-points, bands at 7 k-points): 36 s on 16 vCPUs (AMD EPYC).", "r²SCAN single point with independent-particle optics, 2 runs (9 atoms, 150 k-points): 10 s (1 k-point for the optics, 19 empty bands) and 2.5 min (32 empty bands) on 4 vCPUs (AMD EPYC).", "Together these used 20 vCPU-minutes."]}}